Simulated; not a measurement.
{"formula": "K2Hf(BO3)2", "space_group": "R-3m", "property": "relaxed structure and formation energy", "method": {"name": "r²SCAN", "program": "dft", "known_error": "On oxides and halides in our tests, it missed measured formation enthalpies by 0.07 eV per atom and volumes by 1% on average. Its competing phases and elements may have used any of our builds. Put on one zero, their energies agreed within 0.13 meV per atom in nine of ten, but about one magnetic run in fifty ended in another state."}, "notes": ["A learned potential took the relaxation's first steps, and DFT finished it. No distortion of lower symmetry was looked for, except any that an order of spins or orbitals brings, so the crystal may be unstable against one.", "The values with spin–orbit coupling rest on a further run, with no atom moved. All the others leave it out.", "The hull is built from a list of measured and predicted phases of these elements, in the same method. Most of those were relaxed by a learned potential and then loosely by DFT, which in a few left the potential's cell as it was.", "In our tests the cohesive energies of 22 transition metals missed by 0.4 eV per atom on average, and a compound carries its elements' errors in proportion.", "The formation energy is relative to bcc K, hcp Hf, α-rhombohedral B and O₂ molecules.", "Our list of phases has no other structure of this formula, so none was compared.", "The gap in r²SCAN is typically 20 to 30% too narrow, by our tests."], "values": {"formation_energy_eV_per_atom": -2.871, "energy_above_hull_meV_per_atom": 0, "cohesive_energy_eV_per_atom": 6.28, "band_gap_eV": 4.67, "gap_is_direct": true, "least_direct_gap_eV": 4.67, "density_g_per_cm3": 4.44, "volume_Å3_per_atom": 12.73, "magnetic_order": "none", "formation_energy_with_spin_orbit_eV_per_atom": -2.87, "band_gap_with_spin_orbit_eV": 4.65, "least_direct_gap_with_spin_orbit_eV": 4.65, "dimensions_of_bonding": 3, "is_polar": false, "nearest_neighbours_Å": {"B–O": 1.38, "Hf–O": 2.07, "K–O": 2.8}, "neighbours": {"K": "9 O (6 at 2.80 and 3 at 2.94 Å)", "Hf": "6 O at 2.07 Å [HfO₆ octahedron]", "B": "3 O at 1.38 Å", "O": "1 B at 1.38 Å, 1 Hf at 2.07 Å (B–O–Hf 143°) and 3 K (2 at 2.80 and 1 at 2.94 Å)"}, "shortest_distances_of_other_pairs_Å": {"K–B": 3.18, "K–K": 3.4, "K–Hf": 3.66}, "lowest_mixture_of_other_formulas": [{"formula": "KBO2", "space_group": "R-3c", "share_of_atoms": 0.727, "formation_energy_eV_per_atom": -2.467, "structure_is_from": "the Materials Project"}, {"formula": "HfO2", "space_group": "P2_1/c", "share_of_atoms": 0.273, "formation_energy_eV_per_atom": -3.802, "structure_is_from": "the Materials Project"}], "energy_above_that_mixture_meV_per_atom": -40}, "structure": {"cell": {"a": 5.273, "c": 17.444}, "sites": [["K", "6c", 0, 0, 0.2098], ["Hf", "3a", 0, 0, 0], ["B", "6c", 0, 0, 0.4034], ["O", "18h", 0.1507, 0.8493, 0.596]], "relaxed_in": "r²SCAN", "before_relaxation": {"source": "a calculated one, made by putting other elements into a structure from the Materials Project or the Crystallography Open Database and relaxing it with the learned potential PET-OMat", "space_group": "R-3m", "cell": {"a": 5.311, "c": 17.923}, "sites": [["K", "6c", 0, 0, 0.2103], ["Hf", "3a", 0, 0, 0], ["B", "6c", 0, 0, 0.4013], ["O", "18h", 0.1508, 0.8492, 0.5979]]}}, "notes_on_the_results": {"notes": ["Through its 6 O, Hf shares corners with 6 B. Through its 3 O, B shares corners with 3 Hf. That count leaves out K.", "The relaxed crystal is itself among the listed phases, one from OQMD.", "No moments survive from a start with parallel spins.", "The band gap is direct, at Γ."]}, "run_times": {"relaxation_and_ground_state": ["The learned potential PET-MAD, first guess at the structure, which DFT may not use (11 atoms): 12 s on 4 vCPUs (AMD EPYC).", "r²SCAN single point, 3 runs (11 atoms): from 6 s (245 k-points) to 7 s (108 k-points, spin-polarised) on 4 vCPUs, summing to 19 s.", "r²SCAN relaxation (11 atoms, 108 k-points, 6 steps): 4 s on 16 vCPUs (AMD EPYC).", "r²SCAN single point with band energies, 2 runs (11 atoms, 108 k-points): 6 s (bands at 13 k-points) and 9 s (bands at 60 k-points) on 4 vCPUs (AMD EPYC).", "r²SCAN+SOC single point with band energies (11 atoms, 50 k-points, bands at 8 k-points): 7 s on 4 vCPUs (AMD EPYC).", "Together these used 4.6 vCPU-minutes."]}}